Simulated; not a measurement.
{"formula": "CdCON2H4Cl2", "space_group": "P-1", "property": "phonon spectrum", "method": {"name": "harmonic phonons by finite displacements in r²SCAN+rVV10", "program": "The DFT code for the forces and phonopy 4.13 for the dynamical matrices, with our own scripts for the force constants, their interpolation and the sums", "known_error": "In our tests of r²SCAN on insulators without moments, the highest optical frequency at Γ, without any longitudinal shift, was typically 1.3% from the measured one (91 crystals) and the entropy at 298 K 1.2% (62), with nine in ten within about 6 and 4%, but one soft polar mode was 30% too low. Those tests had phonopy's usual interpolation, and not this one, which hasn't been tested against measurement. It's least sure for the softest sound waves, which it can make too stiff or too soft, and so for the displacements, above all in layers, chains or molecules."}, "notes": ["The force constants are from frozen waves at 8 distinct wavevectors, on a superlattice that is at least 7 Å across. One further wave was calculated apart, and the interpolation doesn't use it.", "The LO–TO splitting is from Born charges and ε∞ found by perturbation theory with r²SCAN.", "The optical frequencies at Γ are without the shift of the longitudinal modes.", "The sums over the modes are given whether or not the crystal survives to each temperature, and leave out anharmonicity and thermal expansion.", "An instability between the calculated wavevectors could be missed, as could a weak one to a uniform strain.", "The Debye temperature is that of a Debye spectrum with the same mean frequency, and can lie far from the usual one, which rests on the sound waves.", "Wavevectors q are in the reciprocal axes of the conventional cell.", "The remaining notes are on the crystal's structure and ground state.", "The gap in r²SCAN+rVV10 is typically 20 to 30% too narrow, by our tests."], "caution": "Some of these results are doubtful; see the notes after them.", "structure": {"cell": {"a": 3.739, "b": 8.072, "c": 9.648, "alpha": 76.63, "beta": 85.81, "gamma": 83.45}, "sites": [["Cd", "2i", 0.2633, 0.3823, 0.1828], ["C", "2i", 0.3221, 0.9713, 0.3135], ["O", "2i", 0.2145, 0.1228, 0.3245], ["N", "2i", 0.2288, 0.8386, 0.4151], ["N", "2i", 0.4802, 0.0613, 0.8011], ["H", "2i", 0.0828, 0.8579, 0.5041], ["H", "2i", 0.3343, 0.7182, 0.4134], ["H", "2i", 0.3727, 0.182, 0.801], ["H", "2i", 0.3698, 0.964, 0.8697], ["Cl", "2i", 0.19, 0.695, 0.9894], ["Cl", "2i", 0.2933, 0.5015, 0.6816]], "relaxed_in": "r²SCAN+rVV10", "starting_structure": "a measured one from the Crystallography Open Database"}, "values": {"has_imaginary_modes": null, "highest_frequency_cm-1": 3635, "optical_frequencies_at_gamma_cm-1": [47, 54, 55, 64, 82, 90, 103, 103, 107, 119, 121, 129, 134, 136, 143, 154, 158, 181, 185, 188, 194, 206, 207, 216, 229, 250, 272, 371, 448, 453, 469, 497, 527, 536, 546, 617, 620, 704, 730, 758, 758, 1036, 1038, 1066, 1072, 1152, 1162, 1499, 1522, 1583, 1604, 1641, 1655, 1674, 1690, 3405, 3427, 3504, 3506, 3594, 3598, 3620, 3621], "highest_longitudinal_frequency_at_gamma_cm-1": 3635, "frequencies_at_zone_boundary_cm-1": {"q = (0, 0, 1/2)": [16, 30, 33, 42, 54, 56, 69, 71, 87, 98, 100, 113, 120, 126, 131, 132, 138, 141, 156, 165, 166, 183, 191, 200, 207, 221, 222, 230, 262, 266, 410, 449, 456, 469, 506, 523, 535, 547, 617, 624, 703, 730, 757, 759, 1036, 1038, 1068, 1069, 1152, 1163, 1502, 1524, 1581, 1604, 1649, 1659, 1673, 1700, 3405, 3442, 3505, 3506, 3596, 3598, 3620, 3622], "q = (0, 1/2, 0)": [17, 34, 43, 53, 59, 67, 67, 71, 85, 102, 105, 113, 118, 125, 126, 137, 139, 140, 156, 163, 165, 183, 189, 194, 209, 211, 235, 235, 244, 270, 372, 446, 453, 467, 497, 530, 540, 546, 617, 622, 704, 730, 758, 758, 1036, 1038, 1066, 1071, 1156, 1161, 1500, 1522, 1593, 1609, 1643, 1654, 1678, 1716, 3404, 3428, 3505, 3506, 3596, 3600, 3620, 3632], "q = (0, 1/2, 1/2)": [21, 27, 46, 50, 54, 59, 64, 81, 82, 100, 103, 106, 123, 125, 129, 136, 139, 145, 154, 158, 178, 184, 187, 193, 206, 218, 230, 236, 242, 264, 395, 445, 458, 460, 510, 522, 539, 548, 616, 623, 704, 729, 758, 760, 1036, 1038, 1069, 1070, 1153, 1162, 1500, 1524, 1597, 1607, 1648, 1656, 1676, 1699, 3404, 3431, 3505, 3506, 3596, 3600, 3620, 3629], "q = (1/2, 1/2, 0)": [48, 52, 59, 66, 69, 79, 85, 92, 94, 105, 107, 112, 113, 121, 130, 139, 150, 157, 158, 160, 173, 185, 203, 213, 219, 228, 234, 235, 247, 266, 385, 463, 480, 502, 533, 543, 565, 598, 616, 622, 704, 735, 760, 770, 1035, 1038, 1067, 1069, 1152, 1164, 1506, 1526, 1574, 1591, 1636, 1640, 1664, 1671, 3404, 3422, 3501, 3502, 3592, 3595, 3620, 3620], "q = (1/2, 1/2, 1/2)": [50, 57, 59, 68, 71, 84, 87, 93, 96, 101, 107, 112, 113, 121, 129, 141, 147, 155, 157, 157, 169, 189, 202, 216, 224, 229, 229, 236, 250, 264, 384, 462, 482, 498, 534, 542, 566, 600, 616, 622, 707, 733, 760, 771, 1036, 1038, 1066, 1070, 1153, 1163, 1508, 1525, 1576, 1589, 1637, 1639, 1665, 1671, 3405, 3422, 3500, 3503, 3592, 3595, 3620, 3621], "q = (1/2, 0, 1/2)": [53, 60, 62, 68, 78, 81, 82, 87, 92, 102, 104, 113, 119, 123, 138, 139, 150, 151, 156, 161, 174, 174, 204, 214, 228, 233, 235, 239, 240, 259, 383, 464, 481, 500, 536, 542, 563, 603, 616, 622, 708, 733, 760, 770, 1036, 1038, 1066, 1070, 1153, 1163, 1508, 1525, 1578, 1589, 1638, 1638, 1658, 1678, 3404, 3422, 3500, 3504, 3594, 3594, 3620, 3620], "q = (1/2, 0, 0)": [56, 58, 64, 70, 75, 77, 84, 92, 97, 102, 107, 110, 118, 123, 132, 144, 144, 156, 157, 159, 160, 186, 202, 213, 227, 232, 237, 238, 244, 258, 386, 463, 481, 501, 535, 543, 564, 600, 616, 622, 705, 735, 760, 769, 1035, 1038, 1067, 1069, 1152, 1164, 1506, 1526, 1576, 1590, 1635, 1641, 1658, 1678, 3404, 3423, 3501, 3502, 3594, 3594, 3619, 3620]}, "dispersion_cm-1": {"(ζ, 0, 0)": {"ζ = 0": [0, 0, 0, 47, 54, 55, 64, 84, 90, 103, 107, 108, 121, 121, 129, 134, 136, 143, 154, 158, 185, 188, 194, 203, 206, 212, 222, 229, 254, 272, 387, 448, 469, 474, 497, 534, 536, 550, 617, 621, 704, 732, 758, 759, 1036, 1038, 1066, 1072, 1153, 1162, 1502, 1522, 1583, 1605, 1647, 1655, 1674, 1690, 3405, 3431, 3504, 3507, 3597, 3598, 3620, 3621], "ζ = 1/4*": [33, 40, 49, 61, 69, 71, 79, 91, 94, 97, 110, 113, 121, 127, 127, 138, 148, 152, 162, 169, 172, 187, 192, 203, 213, 220, 227, 229, 249, 265, 383, 459, 474, 497, 526, 539, 544, 571, 617, 622, 703, 736, 758, 762, 1035, 1038, 1067, 1070, 1152, 1162, 1505, 1524, 1580, 1597, 1641, 1648, 1668, 1679, 3404, 3426, 3502, 3505, 3595, 3595, 3619, 3620], "ζ = 1/2": [56, 58, 64, 70, 75, 77, 84, 92, 97, 102, 107, 110, 118, 123, 132, 144, 144, 156, 157, 159, 160, 186, 202, 213, 227, 232, 237, 238, 244, 258, 386, 463, 481, 501, 535, 543, 564, 600, 616, 622, 705, 735, 760, 769, 1035, 1038, 1067, 1069, 1152, 1164, 1506, 1526, 1576, 1590, 1635, 1641, 1658, 1678, 3404, 3423, 3501, 3502, 3594, 3594, 3619, 3620]}, "(0, ζ, 0)": {"ζ = 0": [0, 0, 0, 47, 54, 55, 64, 82, 90, 103, 103, 107, 119, 129, 129, 134, 136, 143, 158, 163, 181, 185, 189, 194, 206, 208, 229, 235, 250, 272, 372, 448, 453, 469, 497, 530, 536, 549, 617, 622, 704, 730, 758, 759, 1037, 1038, 1066, 1072, 1156, 1162, 1499, 1522, 1583, 1613, 1641, 1655, 1674, 1721, 3405, 3428, 3504, 3506, 3596, 3598, 3620, 3635], "ζ = 1/4*": [12, 23, 40, 48, 54, 58, 66, 82, 83, 102, 105, 109, 121, 122, 129, 134, 138, 147, 153, 164, 174, 183, 189, 194, 208, 209, 232, 236, 247, 271, 372, 447, 453, 468, 497, 530, 538, 548, 617, 622, 704, 730, 758, 759, 1037, 1038, 1066, 1072, 1156, 1162, 1499, 1522, 1587, 1611, 1642, 1655, 1676, 1718, 3405, 3428, 3504, 3506, 3596, 3599, 3620, 3634], "ζ = 1/2": [17, 34, 43, 53, 59, 67, 67, 71, 85, 102, 105, 113, 118, 125, 126, 137, 139, 140, 156, 163, 165, 183, 189, 194, 209, 211, 235, 235, 244, 270, 372, 446, 453, 467, 497, 530, 540, 546, 617, 622, 704, 730, 758, 758, 1036, 1038, 1066, 1071, 1156, 1161, 1500, 1522, 1593, 1609, 1643, 1654, 1678, 1716, 3404, 3428, 3505, 3506, 3596, 3600, 3620, 3632]}, "(0, 0, ζ)": {"ζ = 0": [0, 0, 0, 47, 54, 55, 64, 82, 90, 103, 105, 107, 119, 126, 129, 134, 136, 143, 155, 158, 181, 185, 191, 194, 206, 216, 226, 229, 257, 272, 411, 448, 457, 469, 497, 529, 536, 546, 617, 623, 704, 730, 758, 759, 1037, 1038, 1066, 1072, 1152, 1162, 1505, 1522, 1583, 1604, 1652, 1655, 1674, 1698, 3405, 3442, 3504, 3506, 3596, 3598, 3620, 3622], "ζ = 1/4*": [11, 15, 31, 46, 47, 58, 64, 81, 88, 100, 103, 108, 123, 123, 130, 134, 137, 142, 154, 163, 174, 183, 192, 198, 206, 218, 224, 230, 258, 270, 410, 448, 456, 469, 501, 527, 536, 547, 617, 624, 703, 730, 757, 759, 1037, 1038, 1067, 1071, 1152, 1162, 1503, 1523, 1582, 1604, 1650, 1658, 1673, 1699, 3405, 3442, 3504, 3506, 3596, 3598, 3620, 3622], "ζ = 1/2": [16, 30, 33, 42, 54, 56, 69, 71, 87, 98, 100, 113, 120, 126, 131, 132, 138, 141, 156, 165, 166, 183, 191, 200, 207, 221, 222, 230, 262, 266, 410, 449, 456, 469, 506, 523, 535, 547, 617, 624, 703, 730, 757, 759, 1036, 1038, 1068, 1069, 1152, 1163, 1502, 1524, 1581, 1604, 1649, 1659, 1673, 1700, 3405, 3442, 3505, 3506, 3596, 3598, 3620, 3622]}}, "density_of_states": {"bin_width_cm-1": 200, "percent_of_modes": [35, 12, 11, 9, 0, 9, 0, 5, 7, 0, 0, 0, 0, 0, 0, 0, 0, 9, 3]}, "mean_frequency_cm-1": 909, "mean_frequency_by_element_cm-1": {"Cd": 105, "C": 1002, "O": 487, "N": 644, "H": 1698, "Cl": 165}, "debye_temperature_of_the_mean_frequency_K": 1745, "widest_gap_cm-1": 1682, "branch_groups": [{"branches": 30, "range_cm-1": [0, 272], "kinetic_energy_percent": {"Cl": 40, "N": 21, "Cd": 20, "O": 11}}, {"branches": 1, "range_cm-1": [371, 419], "kinetic_energy_percent": {"H": 83, "N": 15}}, {"branches": 7, "range_cm-1": [445, 603], "kinetic_energy_percent": {"H": 76, "N": 16}}, {"branches": 2, "range_cm-1": [616, 624], "kinetic_energy_percent": {"O": 46, "N": 27, "H": 20}}, {"branches": 1, "range_cm-1": [702, 708], "kinetic_energy_percent": {"H": 97}}, {"branches": 1, "range_cm-1": [729, 737], "kinetic_energy_percent": {"H": 84, "C": 12}}, {"branches": 2, "range_cm-1": [757, 771], "kinetic_energy_percent": {"C": 72, "H": 12}}, {"branches": 2, "range_cm-1": [1035, 1038], "kinetic_energy_percent": {"N": 60, "O": 20, "H": 18}}, {"branches": 2, "range_cm-1": [1066, 1072], "kinetic_energy_percent": {"H": 72, "N": 25}}, {"branches": 2, "range_cm-1": [1151, 1164], "kinetic_energy_percent": {"H": 57, "O": 24, "N": 18}}, {"branches": 1, "range_cm-1": [1499, 1508], "kinetic_energy_percent": {"C": 51, "H": 41}}, {"branches": 1, "range_cm-1": [1522, 1527], "kinetic_energy_percent": {"C": 52, "H": 39}}, {"branches": 2, "range_cm-1": [1574, 1615], "kinetic_energy_percent": {"C": 51, "H": 33, "O": 13}}, {"branches": 4, "range_cm-1": [1635, 1722], "kinetic_energy_percent": {"H": 61, "N": 19, "C": 18}}, {"branches": 1, "range_cm-1": [3404, 3405], "kinetic_energy_percent": {"H": 95}}, {"branches": 1, "range_cm-1": [3422, 3444], "kinetic_energy_percent": {"H": 95}}, {"branches": 2, "range_cm-1": [3500, 3507], "kinetic_energy_percent": {"H": 96}}, {"branches": 2, "range_cm-1": [3592, 3603], "kinetic_energy_percent": {"H": 91}}, {"branches": 2, "range_cm-1": [3619, 3635], "kinetic_energy_percent": {"H": 90}}], "zero_point_energy_meV_per_atom": 169.1, "vibrational_free_energy_meV_per_atom": {"50 K": 169, "100 K": 166, "200 K": 155, "298 K": 138, "600 K": 60, "1000 K": -88}, "vibrational_entropy_J_per_K_mol_atoms": {"50 K": 2.6, "100 K": 6.9, "200 K": 13.9, "298 K": 19.1, "600 K": 30.3, "1000 K": 40.2}, "isochoric_heat_capacity_J_per_K_mol_atoms": {"50 K": 4.3, "100 K": 8.2, "200 K": 11.9, "298 K": 14.1, "600 K": 18.1, "1000 K": 20.6}, "isochoric_specific_heat_at_298_K_J_per_g_K": 0.638, "mean_on_site_force_constant_N_per_m": {"Cd": 106, "C": 952, "O": 416, "N": 876, "H": 271, "Cl": 64}, "rms_displacement_along_one_axis_at_298_K_Å": null, "rms_displacement_along_one_axis_at_0_K_Å": null, "rms_displacement_by_axis_at_298_K_Å": null}, "ground_state": {"method": "r²SCAN+rVV10", "program": "dft", "energy_above_hull_meV_per_atom": 11, "magnetic_order": "none"}, "notes_on_the_results": {"notes": ["For the interpolation, each force constant, apart from the dipoles' part, which is summed by Ewald's method, is shared among its pair's periodic images, with weights that fall as the seventh power of their distance, and the shares are then adjusted to meet Born and Huang's conditions of rotational invariance and zero stress. That leaves the modes at the superlattice's own wavevectors as they were calculated.", "Calculated apart, the lowest mode is 25 cm⁻¹ at q = (1/6, 0, 1/3), where the interpolation gives 22.", "The zone's boundary is listed only where a wave doubles the cell. The softest mode there has 57% of its kinetic energy on Cd and 33% on Cl.", "A mode at Γ or on the zone's boundary is too soft, beside the calculation's noise, to be sure of its frequency or that it's real, so the displacements are unsettled and may be far off, and the sums at 50 to 200 K are less sure than the rest.", "The dispersion's lines are in the reciprocal axes of the conventional cell, and run from Γ up to the wave that doubles the primitive cell. A point with * is interpolated, which is least sure for the lowest branches, and can make a real mode imaginary, or an imaginary one real. At ζ = 0 the longitudinal modes have their shift for that direction. On a superlattice under 10 Å across, a low mode with * can be off by half or more, as one was in our test of HfVGe."]}, "run_times": {"this_property": ["r²SCAN+rVV10 single point, 332 runs: from 7 s (22 atoms, 48 k-points) to 39 s (132 atoms, 6 k-points) on 16 vCPUs (AMD EPYC), summing to 85 min.", "r²SCAN DFPT permittivity and Born charges with their ground state (22 atoms, 36 k-points, further k-points of its own for the field's response): 31 s on 16 vCPUs (AMD EPYC).", "phonopy, phonon spectrum and thermal properties from given force constants (22 atoms): 9 s on 4 vCPUs (AMD EPYC).", "phonopy, phonon spectrum and thermal properties from given force constants (22 atoms): 84 s on 1 vCPU (Intel Xeon).", "phonopy, phonon density of states from given force constants (22 atoms): 33 s on 1 vCPU (Intel Xeon).", "phonopy, phonon dispersion from given force constants (22 atoms): 1 s on 1 vCPU (Intel Xeon).", "Together these used 23 vCPU-hours."]}}